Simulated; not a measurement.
{"formula": "In3ICl2", "space_group": "I4/mmm", "property": "refractive index and optical absorption", "method": {"name": "r²SCAN+rVV10 by independent particles, moved to HSE06's gap, without excitons, local fields, phonons or spin–orbit coupling", "program": "dft", "known_error": "In our tests on 54 crystals with direct gaps over 1.2 eV, it missed the refractive index measured below the gap by 3% on average, while Abbe numbers were about a quarter too high, and absorption near the edge was often only half the measured."}, "notes": ["If p, d or f levels of I form a band edge, spin–orbit coupling mixes them, which can brighten a weak or forbidden transition, though not one that parity forbids, and can shrink the spread between polarisations.", "The onsets share the error of HSE06's gap. In our tests on 31 oxides and halides of Zn, Cd, Ga, In, Ge, Sn or Sb, HSE06's gap was nearly always narrower than the measured one, by 0.55 eV on average.", "Coordinates of k are in the reciprocal axes of the conventional cell."], "caution": "Some of these results are doubtful; see the notes after them.", "structure": {"cell": {"a": 4.643, "c": 19.39}, "sites": [["In", "2a", 0, 0, 0], ["In", "4e", 0, 0, 0.3246], ["I", "2b", 0, 0, 0.5], ["Cl", "4e", 0, 0, 0.1634]], "relaxed_in": "r²SCAN+rVV10", "starting_structure": "a calculated one from the Alexandria database"}, "values": {"refractive_index_at_long_wavelengths": 2.53, "electronic_permittivity": 6.4, "refractive_index_at_589_nm": 2.91, "refractive_index_at_589_nm_by_polarisation": {"across c": 2.98, "along c": 2.78}, "birefringence_at_long_wavelengths": 0.05, "birefringence_at_589_nm": 0.195, "abbe_number": null, "onset_of_direct_absorption_at_1_per_μm_eV": 1.52, "onset_above_band_gap_eV": 0.46, "onset_of_direct_absorption_at_10_per_μm_eV": 2.51, "direct_absorption_at_589_nm_per_μm": 5.8, "efficiency_of_an_ideal_solar_cell_0.5_μm_thick_by_direct_absorption_percent": 23.0}, "ground_state": {"method": "r²SCAN+rVV10", "program": "dft", "energy_above_hull_meV_per_atom": 116, "magnetic_order": "none"}, "notes_on_the_results": {"notes": ["Every transition is moved up by 0.40 eV, which makes the least direct gap 1.05 eV, as in HSE06. That is also its band gap.", "The transition across r²SCAN+rVV10's least direct gap, at the zone-boundary point k = (0.5, 0, 0.5), is weak: its Kane energy 2|p|²/m is 0.19 eV, as a mean over polarisations (0.15 across c and 0.26 along c). The first transition at that point whose mean Kane energy is 1 eV or more lies 0.91 eV higher.", "Direct absorption that is under 1 per μm, but can still matter in a thick piece, begins at the least direct gap of 1.05 eV.", "Some polarisation reaches 1 per μm at 1.35 eV, and at 1.54 eV all of them do, a spread of 0.19 eV. By axis, it is first reached at 1.54 eV across c and 1.35 eV along c.", "Up to 8 eV, the mean ε₂, smoothed by 0.1 eV, has peaks of 8.0 at 3.7 eV, 9.1 at 5.2 eV and 4.5 at 7.6 eV.", "Light of 589 nm lies above the direct gap, so the index there is the real part of a complex one, which we haven't tested and which can change fast with the wavelength. The mean index rises by 0.2172 from 656 to 486 nm, for an Abbe number of 8.8, which doesn't count, since the crystal absorbs at or near those wavelengths.", "Sunlight (AM1.5G) offers 45.5 mA/cm² above the band gap of 1.05 eV, of which a film 500 nm thick on a mirror, with no reflection at its front, absorbs 33.1. With only the radiative loss of a perfect absorber with that gap, a film's efficiency would be 23.0%.", "The remaining notes are on the crystal's structure and ground state.", "At its size, the gap in r²SCAN+rVV10 is typically 20 to 40% too narrow, by our tests, and can be under half the real one."]}, "run_times": {"this_property": ["HSE06 single point with band energies (6 atoms, 64 k-points, bands at 1 k-point): 12 s on 16 vCPUs (Intel Xeon).", "r²SCAN+rVV10 single point with independent-particle optics (6 atoms, 243 k-points, 72 bands, k·p interpolation between the k-points): 79 s on 4 vCPUs (Intel Xeon).", "r²SCAN+rVV10 single point with independent-particle optics (6 atoms, 243 k-points, 1 k-point for the optics, 11 empty bands): 23 s on 4 vCPUs (Intel Xeon).", "Together these used 10 vCPU-minutes."]}}